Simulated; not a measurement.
{"formula": "LiEu2(CN2)Br3", "space_group": "Fd-3m", "property": "relaxed structure and formation energy", "method": {"name": "r²SCAN", "program": "dft", "known_error": "On oxides and halides in our tests, it missed measured formation enthalpies by 0.07 eV per atom and volumes by 1% on average. Its competing phases and elements may have used any of our builds. Put on one zero, their energies agreed within 0.13 meV per atom in nine of ten, but about one magnetic run in fifty ended in another state."}, "notes": ["A learned potential took the relaxation's first steps, and DFT finished it. No distortion of lower symmetry was looked for, except any that an order of spins or orbitals brings, so the crystal may be unstable against one.", "The hull is built from a list of measured and predicted phases of these elements, in the same method. Most of those were relaxed by a learned potential and then loosely by DFT, which in a few left the potential's cell as it was.", "Our list of phases has no other structure of this formula, so none was compared.", "r²SCAN can make the volume of a compound of divalent Eu 5% too small.", "r²SCAN can choose the wrong magnetic order, or give one to a crystal that really has none."], "values": {"formation_energy_eV_per_atom": -1.625, "energy_above_hull_meV_per_atom": 0, "cohesive_energy_eV_per_atom": 4.64, "band_gap_eV": 1.26, "gap_is_direct": false, "least_direct_gap_eV": 1.28, "density_g_per_cm3": 5.14, "volume_Å3_per_atom": 21.19, "magnetic_order": "ferromagnetic", "kind_of_order_is_decided_in_this_method": true, "net_moment_μB_per_formula_unit": 14.0, "dimensions_of_bonding": 3, "is_polar": false, "nearest_neighbours_Å": {"C–N": 1.23, "Eu–N": 2.55, "Li–Br": 2.77}, "neighbours": {"Li": "6 Br at 2.77 Å [LiBr₆ octahedron, angles 86 to 94°]", "Eu": "3 N at 2.55 Å and 6 Br (3 at 3.21 and 3 at 3.59 Å)", "C": "2 N at 1.23 Å (180° apart)", "N": "1 C at 1.23 Å and 3 Eu at 2.55 Å", "Br": "2 Li at 2.77 Å (135° apart) and 4 Eu (2 at 3.21 and 2 at 3.59 Å)"}, "shortest_distances_of_other_pairs_Å": {"Eu–C": 3.27, "Eu–Eu": 3.97}, "lowest_mixture_of_other_formulas": [{"formula": "Eu2(CN2)Br2", "space_group": "C2/m", "share_of_atoms": 0.778, "formation_energy_eV_per_atom": -1.568, "structure_is_from": "Alexandria"}, {"formula": "LiBr", "space_group": "P6_3mc", "share_of_atoms": 0.222, "formation_energy_eV_per_atom": -1.743, "structure_is_from": "the Materials Project"}], "energy_above_that_mixture_meV_per_atom": -19}, "structure": {"origin_choice": 2, "cell": {"a": 14.504}, "sites": [["Li", "16c", 0, 0, 0], ["Eu", "32e", 0.2781, 0.2781, 0.2781], ["C", "16d", 0.5, 0.5, 0.5], ["N", "32e", 0.4512, 0.4512, 0.4512], ["Br", "48f", 0.3224, 0.125, 0.125]], "relaxed_in": "r²SCAN", "before_relaxation": {"source": "a calculated one from the Materials Project", "space_group": "Fd-3m", "origin_choice": 2, "cell": {"a": 14.618}, "sites": [["Li", "16c", 0, 0, 0], ["Eu", "32e", 0.2787, 0.2787, 0.2787], ["C", "16d", 0.5, 0.5, 0.5], ["N", "32e", 0.4512, 0.4512, 0.4512], ["Br", "48f", 0.3225, 0.125, 0.125]]}}, "notes_on_the_results": {"notes": ["Through its 6 Br, Li shares faces with 6 Eu, and corners with 6 Li (Li–Br–Li 135°) and 6 Eu. Through its 3 N and 6 Br, Eu shares faces with 3 Li and 3 Eu, edges with 6 Eu, and corners with 3 Li and 3 Eu. That count leaves out C.", "The formation energy is relative to bcc Li, distorted bcc Eu (antiferromagnetic in r²SCAN), graphite, N₂ molecules and solid Br₂.", "The LiBr in the mixture lies 7 meV per atom below its usual form, which is in space group Fm-3m (COD 9008664).", "The relaxed crystal is itself among the listed phases, one from the Materials Project, and the Materials Project or the COD lists a sample in its space group.", "The band gap is indirect, from X to Γ. Both edges of the gap belong to the majority spin. The least direct gap within one spin lies at Γ. r²SCAN puts europium's filled 4f states too high, so the real gap may be much wider than r²SCAN's."]}, "run_times": {"relaxation_and_ground_state": ["The learned potential PET-OMat, first guess at the structure, which DFT may not use (36 atoms): 10 s on 4 vCPUs (AMD EPYC).", "r²SCAN single point, 4 runs (36 atoms, 16 k-points, spin-polarised): from 31 s to 53 s (both of those: light settings) on 4 vCPUs (AMD EPYC), summing to 2.7 min.", "r²SCAN single point, 19 runs (spin-polarised): from 12 s (36 atoms, 16 k-points, light settings) to 62 s (36 atoms, 4×4×4 k-mesh) on 16 vCPUs (AMD EPYC), summing to 8.5 min.", "r²SCAN relaxation (36 atoms, 16 k-points, spin-polarised, 4 steps): 23 s on 16 vCPUs (AMD EPYC).", "r²SCAN single point with band energies, 2 runs (36 atoms, 4×4×4 k-mesh, spin-polarised): 28 s (bands at 8 k-points) and 46 s (bands at 5 k-points) on 16 vCPUs (AMD EPYC).", "Together these used 2.9 vCPU-hours."]}}